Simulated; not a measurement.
{"formula": "Sr2AgSn8", "space_group": "P4/mmm", "property": "orbital make-up of the electronic states", "method": {"name": "r²SCAN, with Löwdin's projections of the states", "program": "our DFT code", "known_error": "In our tests on 61 crystals, our DFT code and VASP agreed within 0.05 eV on a centre and 1 point on a share nine times in ten, but another choice of orbitals often changes a share by 10 to 60% of itself, and typically moves a centre by 0.1 eV, or by 0.3 for an early metal's d and 0.7 for a metal's p."}, "notes": ["Our DFT code projects the states on free atoms' orbitals, made orthogonal by Löwdin's method, and our own script averages over energy, so counts and shares are approximate.", "A shell's centre is the mean energy of the middle 80% of its filled states, over all its element's atoms, and its marks are the means around their 10% and 90% points. Its count includes its share of the bonds, so a formally empty shell has one too.", "Energies are from the Fermi level, and states are counted down to −12 eV, or −17 for Sn 5s and Sn 5p. A shell may have gaps between its marks, so its centre is a mean and needn't be a level. Weight in a distant band can pull a mark far out, and the centre too.", "Densities of states are of both spins, and are converged to about 5%, except beside narrow peaks and in dips. Those at the Fermi level are averaged over about 0.1 eV, so beside a steep edge they take in its tail.", "The rest of the states lies in shells that aren't named, such as most elements' outer s, or in no orbital, as between the atoms. Most metals' empty p shells aren't projected on, so their neighbours' counts and shares take in part of that weight.", "The empty d shell of Sr is projected on for the shares, and not for the counts.", "The d shell of Sr is wide enough to take in part of the neighbours' states, so its weight at the Fermi level can be too high.", "These states are calculated without spin–orbit coupling, which would split Sn 5p.", "The remaining notes are on the crystal's structure and ground state.", "r²SCAN puts grey tin, the reference for Sn, about 0.1 eV per atom too far below white tin, the metal (against the real difference in Mehl et al., arXiv:2010.07168). So a metal's formation energy can be about 0.1 eV too high for each Sn atom, as our fit to measured intermetallics also finds, with a wide scatter. That changes its energy above the hull only where elemental Sn is a competing phase."], "structure": {"cell": {"a": 4.956, "c": 12.526}, "sites": [["Sr", "2g", 0, 0, 0.3107], ["Ag", "1a", 0, 0, 0], ["Sn", "2e", 0, 0.5, 0.5], ["Sn", "2h", 0.5, 0.5, 0.3133], ["Sn", "4i", 0, 0.5, 0.1242]], "relaxed_in": "r²SCAN", "starting_structure": "a calculated one from the Alexandria database"}, "values": {"filled_shells": {"Ag 4d": {"electrons_per_atom": 9.7, "centre_eV": -5.6, "lower_mark_eV": -6.6, "upper_mark_eV": -4.5}, "Sn 5s": {"electrons_per_atom": 1.7, "centre_eV": -6.95, "lower_mark_eV": -9.4, "upper_mark_eV": -2.3}, "Sn 5p": {"electrons_per_atom": 2.6, "centre_eV": -2.76, "lower_mark_eV": -7.2, "upper_mark_eV": -0.6}}, "states_at_the_fermi_level_per_eV_per_atom": 0.46, "mean_states_per_eV_per_atom_in_ranges_from_the_fermi_level": {"−1.5 to 0 eV": 0.45, "−0.3 to 0 eV": 0.39, "0 to 0.3 eV": 0.47, "0 to 1.5 eV": 0.5}, "shares_at_the_fermi_level_percent": {"Sn 5p": 69, "Sn 5s": 13, "Sr 4d": 11, "Ag 4d": 2, "the rest": 5}, "states_at_the_fermi_level_per_eV_per_atom_of_its_element": {"Sr 4d": 0.28, "Ag 4d": 0.11, "Sn 5s": 0.084, "Sn 5p": 0.44}}, "ground_state": {"method": "r²SCAN", "program": "our DFT code", "energy_above_hull_meV_per_atom": 135, "magnetic_order": "none"}, "notes_on_the_results": {"notes": ["Within 1.5 eV of the Fermi level the density of states, per eV and atom and averaged over about 0.1 eV, is highest (0.57) at +0.85 eV. Within 1.5 eV of the Fermi level it is lowest (0.35) at −0.25 eV."]}, "run_times": {"this_property": ["Our DFT code, r²SCAN single point with density of states, 2 runs (11 atoms, 147 k-points, 1,014-point k-mesh for the density of states): 23 to 24 s each on 16 vCPUs (AMD EPYC).", "Of these, the runs added for the analysis of the shells (methods run: r²SCAN) used 6.1 vCPU-minutes.", "Of these, the runs added for the analysis of the Fermi level (methods run: r²SCAN) used 6.4 vCPU-minutes.", "A calculation may also rest on runs that weren't added for it."]}}